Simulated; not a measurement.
{"reaction": "[Cu(H₂O)₄]⁺ + CH₄N₂S ⇌ [Cu(CH₄N₂S)(H₂O)₃]⁺ + H₂O", "what": "Binding of CH₄N₂S, to give Cu(I) with 1 × thiourea, at a net charge of +1", "ligand": {"name": "thiourea", "as_a_neutral_molecule": "CH₄N₂S", "SMILES_without_its_movable_protons,_and_with_its_donors_numbered": "NC(N)=[S:1]"}, "about": "An equilibrium in water at 25 °C and infinite dilution, of the sort that decides what wet etches, cleans and polishes dissolve and keep in solution. A complex here has one central atom, and is given in its lowest form found, with whatever number of bound waters that has. Ions and ligands are crossed to fill series, so many of these species would really precipitate, polymerise or react further, or form too slowly to be seen, and none of that is considered.", "series": ["Binding of CH₄N₂S, to give M(I) with 1 × thiourea, at a net charge of +1", "Binding of L, with a charge of 0, to give Cu(I) with 1 × L, at a net charge of +1", "Binding of CH₄N₂S, to give Cu(I) with n × thiourea, at a net charge of +1"], "method": {"solvent": "There are two models of the water, both inside a continuum. The fuller one gives each solute 12 explicit outer waters, beyond any that are bound to its centre. The other has no outer waters. The continuum has no hydrogen bonds, and hydrates small or highly charged ions too weakly, so without outer waters a reaction that neutralises charge is often too favourable by many powers of ten.", "structures": "The learned potential OrbMol-v2, with a cheap continuum and corrections from DFT, searched the number of bound waters, the donors, the protons' places, the shape and the conformation. The lowest forms were then relaxed in B3LYP-D4 by PySCF, in C-PCM water with SMD's radii, with def2-SVP on H to F, def2-TZVP on heavier atoms (less the main groups' f functions), and diffuse functions on N, chalcogens and halogens. They were ranked by their free energy in ωB97M-V, the main method, less 8 kJ/mol for each bound water, which is our estimate of its gain from outer waters. The lowest was given outer waters, as were any close second and any likely form with one or two more bound waters, which may last only among outer ones. The lowest of those was then taken, by that method and the potential's vibrations, or by DFT's own where those were in doubt. It's used in every method. The model with no outer waters uses the form from which that cluster was begun, which needn't be its own lowest. Except under its clusters, a species is described below as it is with no outer waters.", "outer_waters": "The learned potential searched about 250 arrangements of the outer waters on that form, and B3LYP-D4 relaxed the whole of the likeliest cluster in which the solute keeps its protons and ligands. Its vibrations are from one-sided differences of DFT's forces, less the potential's estimate of their anharmonic error. A solute X has the chemical potential of X(H₂O)₁₂, less that of (H₂O)₁₂ at a twelfth of the liquid's concentration. One minimum so stands for the liquid's many arrangements. Bound waters may come off as it relaxes, which leaves more than 12 outer ones, and those further ones are subtracted at water's own chemical potential. The solute's conformation isn't searched again among the waters, so it may keep an inner hydrogen bond that they would really open. A free ligand, or an ion with only water's ligands, usually has the mean of two or three independent searches. Any CCSD(T) value with outer waters is ωB97M-V's, plus what CCSD(T) changes in the reaction without them, in which each proton is for this counted as H₃O⁺ less H₂O. There is none if a species has another form among the waters.", "free_energies": "All methods share the terms for nuclear motion: a rigid rotor with B3LYP-D4's unscaled harmonic vibrations, from differences of its forces, with Grimme's free-rotor entropy for modes under about 100 cm⁻¹. Small imaginary wavenumbers, which waters' nearly free turns often give, count as real. The terms include the spin's multiplicity and the symmetry number, which for a complex and its clusters is that of its donors on the nearest ideal polyhedron, halved if it's chiral and its ligand isn't. A linear complex has the whole molecule's, if that is larger. Other forms, conformers and orbital degeneracy aren't counted. Solutes are at 1 mol/L, and water is the pure liquid.", "energies": "Final energies are single points by PySCF, in the def2-TZVPD basis with density fitting, in SMD's continuum of water at 25 °C, with SMD18's radii for Br and I and at least 2 Å for each metal. Elements past Kr have def2's scalar-relativistic core potentials, and there is no other relativity, no spin–orbit coupling and no counterpoise correction. The second continuum is C-PCM, with 1.2 times the van der Waals radii (1.32 Å for H, and at least 2.4 Å for metals) and no surface tensions. The values in a vacuum are on the same structures. There most ions with two or more negative charges don't bind their last electrons, which only the basis holds in. CCSD(T) is a composite estimate of its basis limit in a vacuum, with ωB97M-V's solvation energy added: Hartree–Fock in quadruple zeta, MP2's correlation extrapolated from triple and quadruple zeta (both by PySCF), and Psi4's DLPNO-CCSD(T) less its local MP2 in triple zeta, with its normal cut-offs, but for a tight one on pairs and looser ones on triples. The bases are jun-cc-pV(n+d)Z for H, B to F and Al to Cl, cc-pwCVnZ for the d block, and aug-cc-pwCVnZ less its highest diffuse shell for the heavier p block, with core potentials from Cu on. The d block's outer cores and the heavier p block's d shells are correlated, and other cores are frozen. On 14 small reactions of ours, the local approximation was 0.014 eV (0.6% of their mean size) from canonical CCSD(T) on average, and at most 0.04 eV (3%), and bound every complex a little too weakly.", "water": "With outer waters, a water molecule's chemical potential is the step from (H₂O)₁₂ to (H₂O)₁₃, by the means of about 16 searches of each. Without them, it's that of one molecule in the continuum, at 55.34 mol/L.", "properties": "Charges, spins and Wiberg's bond orders are of ωB97M-V's orbitals in SMD, in intrinsic atomic orbitals that are built on the free atoms' Hartree–Fock orbitals. The frontier levels are that calculation's too, where the lowest empty one is often a diffuse state, and the dipole is about the centre of mass.", "tests": "Of 464 species that were searched again with twice the starts, 13 came out over 14 kJ/mol lower with outer waters, which is 2.5 powers of ten in a constant, and 13 as much higher. The largest fall was 25 kJ/mol. Of 925 searches of outer waters on ions that had several, 1 ended over 25 kJ/mol above their middle one, or the lower of two. Such a stray is left out, but wouldn't be noticed in a complex with a ligand, which nearly always has only one. In 189 reactions with no outer waters, ωB97M-V/def2-QZVPPD was 2.9 kJ/mol from the main method on average (4.2% of their free energies' mean size). In 189 reactions with no outer waters, ωB97M-V by Psi4 was 0.9 kJ/mol from the main method on average (1.3% of their free energies' mean size).", "runs": "The runs below include those on rival forms, whose warnings needn't apply to the forms that are used."}, "doubts": ["Some of these results are doubtful; see the notes after them."], "results": [{"model": "with 12 outer waters", "equation": "[Cu(H₂O)₄]⁺ + CH₄N₂S ⇌ [Cu(CH₄N₂S)(H₂O)₃]⁺ + H₂O", "known_error": "Against 553 binding constants that were measured, or follow from measured constants, ωB97M-V's values with 12 outer waters were 2.5 powers of ten off on average (50% of their mean size), with a mean error of +1.8. The other methods' average misses were: PBE0-D3(BJ) 3.3, r²SCAN-D4 2.9, CCSD(T) 2.5 (on 131). Between like-charged cases that differ only in the ion or the ligand, the 2741 changes were off by 67% of their measured mean size, and 92% of the 1754 of a power of ten or more had the right sign. Within one oxidation state, the 2708 changes were off by 67% of their measured mean size, and 92% of the 1736 of a power of ten or more had the right sign. The check of ωB97M-V, whose marks were 2 powers of ten, 50% and 85%, was missed. For the 270 with a ligand that we class, like this one, as binding by one donor, the mean error was +0.3, with a standard deviation of 1.9. For the 8 with this case's charges, the mean error was +0.3, with a standard deviation of 1.5. For the 5 with this ion, the mean error was −1.1, with a standard deviation of 1.3. Too few have this ligand to give an error for those.", "scatter": "Independent searches of one solute's outer waters scatter by about 6 kJ/mol, which here is a standard deviation of about 1.4 in the value.", "log₁₀ K of binding": {"ωB97M-V": 7.3, "PBE0-D3(BJ)": 8.3, "r²SCAN-D4": 10.1, "CCSD(T)": 8.0}, "agreement": "The 4 methods agree in sign, and span 2.8, or 38% of ωB97M-V's value. They share the structures and the model of the water, whose errors aren't in that spread."}, {"model": "with no outer waters", "equation": "[Cu(H₂O)₄]⁺ + CH₄N₂S ⇌ [Cu(CH₄N₂S)(H₂O)₃]⁺ + H₂O", "known_error": "Against 553 binding constants that were measured, or follow from measured constants, ωB97M-V's values with no outer waters were 9.3 powers of ten off on average (185% of their mean size), with a mean error of +9.3. The other methods' average misses were: PBE0-D3(BJ) 10.0, r²SCAN-D4 10.1, LC-ωPBE-D3(BJ) 10.4, CCSD(T) 9.1 (on 188). Between like-charged cases that differ only in the ion or the ligand, the 2741 changes were off by 121% of their measured mean size, and 93% of the 1754 of a power of ten or more had the right sign. Within one oxidation state, the 2708 changes were off by 120% of their measured mean size, and 93% of the 1736 of a power of ten or more had the right sign. The check of ωB97M-V, whose marks were 2 powers of ten, 50% and 85%, was missed. For the 270 with a ligand that we class, like this one, as binding by one donor, the mean error was +6.9, with a standard deviation of 5.1. For the 8 with this case's charges, the mean error was +3.2, with a standard deviation of 1.3. For the 5 with this ion, the mean error was +1.9, with a standard deviation of 2.8. Too few have this ligand to give an error for those.", "log₁₀ K of binding": {"ωB97M-V": 7.5, "PBE0-D3(BJ)": 9.1, "r²SCAN-D4": 10.8, "LC-ωPBE-D3(BJ)": 9.5, "CCSD(T)": 8.2}, "agreement": "The 5 methods agree in sign, and span 3.3, or 44% of ωB97M-V's value. They share the structures and the model of the water, whose errors aren't in that spread.", "in_another_continuum": {"ωB97M-V in C-PCM": 6.7}}], "free_energy's_parts_kJ_per_mol": {"ωB97M-V energy in a vacuum": -81.7, "ωB97M-V SMD solvation": 16.5, "B3LYP-D4 nuclear motion, with spin and symmetry": 22.3, "total with no outer waters": -43.0, "ωB97M-V change to the model with outer waters": 1.5, "total with 12 outer waters": -41.4}, "species": [{"species": "[Cu(H₂O)₄]⁺", "spin": "singlet", "coordination_number": 4, "shape": "tetrahedral", "bonds_to_the_centre": [{"donor": "H₂O", "B3LYP-D4_lengths_Å": [2.13, 2.135, 2.158, 2.171], "ωB97M-V_bond_orders": [0.12, 0.11, 0.1, 0.1]}], "ωB97M-V_charges_e": {"Cu": 0.76, "H₂O, on average": 0.06}, "most_positive_proton": {"on": "O", "ωB97M-V_charge_e": 0.43, "B3LYP-D4_bond_length_Å": 0.97}, "ωB97M-V_levels_eV": {"highest filled": -8.526, "lowest empty": 0.333}, "ωB97M-V_dipole_D": 4.19, "ωB97M-V_SMD_solvation_energy_kJ_per_mol": -285.2, "CCSD_T1_diagnostic": 0.0129, "B3LYP-D4_zero_point_energy_kJ_per_mol": 247.7, "B3LYP-D4_symmetric_stretch_of_the_bonds_to_the_centre_cm⁻¹": 277, "symmetry_number": 12, "searched": {"relaxations by the learned potential": 264, "constitutions ranked by DFT": 9, "forms that DFT began to relax": 6}, "other_forms": [{"form": "[Cu(H₂O)₃]⁺", "spin": "singlet", "shape": "T-shaped", "donors": {"H₂O": 3}, "free_energy_above_it_with_no_outer_waters_kJ_per_mol": {"ωB97M-V": -3.2, "PBE0-D3(BJ)": -3.8, "r²SCAN-D4": -4.4, "LC-ωPBE-D3(BJ)": -6.5}}, {"form": "[Cu(H₂O)₂]⁺", "spin": "singlet", "shape": "linear", "donors": {"H₂O": 2}, "free_energy_above_it_with_no_outer_waters_kJ_per_mol": {"ωB97M-V": -0.9, "PBE0-D3(BJ)": -2.3, "r²SCAN-D4": 0.8, "LC-ωPBE-D3(BJ)": -6.2}}], "forms_compared_with_outer_waters": {"about": "Each is from its own search, and as DFT left it. Their free energies are by ωB97M-V and the learned potential's vibrations, and are unsure by about 10 kJ/mol. ", "forms": [{"form": "[Cu(H₂O)₄]⁺", "spin": "singlet", "shape": "tetrahedral", "donors": {"H₂O": 4}, "free_energy_kJ_per_mol": 0}, {"form": "[Cu(H₂O)₃]⁺", "spin": "singlet", "shape": "trigonal planar", "donors": {"H₂O": 3}, "free_energy_kJ_per_mol": 6}]}, "its_clusters_with_outer_waters": [{"hydrogen_bonds_given_to_the_outer_waters": 8, "hydrogen_bonds_taken_from_them": 4, "ωB97M-V_charge_on_them_e": 0.31, "B3LYP-D4_bonds_to_the_centre_Å": {"H₂O": [2.062, 2.175, 2.176, 2.201]}, "ωB97M-V_chemical_potential_less_that_with_no_outer_waters_kJ_per_mol": -1.8}, {"hydrogen_bonds_given_to_the_outer_waters": 8, "hydrogen_bonds_taken_from_them": 4, "ωB97M-V_charge_on_them_e": 0.32, "B3LYP-D4_bonds_to_the_centre_Å": {"H₂O": [2.064, 2.183, 2.183, 2.208]}, "ωB97M-V_chemical_potential_less_that_with_no_outer_waters_kJ_per_mol": -3.8}]}, {"species": "CH₄N₂S", "spin": "singlet", "most_positive_proton": {"on": "N", "ωB97M-V_charge_e": 0.351, "B3LYP-D4_bond_length_Å": 1.014}, "ωB97M-V_most_negative_donor's_charge_e": -0.47, "ωB97M-V_levels_eV": {"highest filled": -8.419, "lowest empty": 1.038}, "ωB97M-V_dipole_D": 8.15, "ωB97M-V_SMD_solvation_energy_kJ_per_mol": -62.2, "CCSD_T1_diagnostic": 0.0156, "B3LYP-D4_zero_point_energy_kJ_per_mol": 157.9, "symmetry_number": 2, "searched": {"relaxations by the learned potential": 88, "constitutions ranked by DFT": 1, "forms that DFT began to relax": 2}, "its_clusters_with_outer_waters": [{"hydrogen_bonds_given_to_the_outer_waters": 1, "hydrogen_bonds_taken_from_them": 2, "ωB97M-V_charge_on_them_e": -0.07, "ωB97M-V_chemical_potential_less_that_with_no_outer_waters_kJ_per_mol": 8.3}, {"hydrogen_bonds_given_to_the_outer_waters": 2, "hydrogen_bonds_taken_from_them": 2, "ωB97M-V_charge_on_them_e": -0.05, "ωB97M-V_chemical_potential_less_that_with_no_outer_waters_kJ_per_mol": 14.5}, {"hydrogen_bonds_given_to_the_outer_waters": 3, "hydrogen_bonds_taken_from_them": 3, "ωB97M-V_charge_on_them_e": -0.05, "ωB97M-V_chemical_potential_less_that_with_no_outer_waters_kJ_per_mol": 12.9}]}, {"species": "[Cu(CH₄N₂S)(H₂O)₃]⁺", "spin": "singlet", "coordination_number": 4, "shape": "distorted tetrahedral", "bonds_to_the_centre": [{"donor": "S of CH₄N₂S", "B3LYP-D4_lengths_Å": [2.225], "ωB97M-V_bond_orders": [0.34]}, {"donor": "H₂O", "B3LYP-D4_lengths_Å": [2.136, 2.24, 2.273], "ωB97M-V_bond_orders": [0.1, 0.08, 0.07]}], "ωB97M-V_charges_e": {"Cu": 0.68, "CH₄N₂S": 0.14, "H₂O, on average": 0.06}, "most_positive_proton": {"on": "O", "ωB97M-V_charge_e": 0.43, "B3LYP-D4_bond_length_Å": 0.97}, "ωB97M-V_levels_eV": {"highest filled": -8.36, "lowest empty": 0.435}, "ωB97M-V_dipole_D": 10.77, "ωB97M-V_SMD_solvation_energy_kJ_per_mol": -300.2, "CCSD_T1_diagnostic": 0.015, "B3LYP-D4_zero_point_energy_kJ_per_mol": 349.1, "symmetry_number": 3, "searched": {"relaxations by the learned potential": 132, "constitutions ranked by DFT": 7, "forms that DFT began to relax": 6}, "other_forms": [{"form": "[Cu(CH₄N₂S)(H₂O)₂]⁺", "spin": "singlet", "shape": "T-shaped", "donors": {"S of CH₄N₂S": 1, "H₂O": 2}, "free_energy_above_it_with_no_outer_waters_kJ_per_mol": {"ωB97M-V": -6.6, "PBE0-D3(BJ)": -7.6, "r²SCAN-D4": -3.4, "LC-ωPBE-D3(BJ)": -8.9}}, {"form": "[Cu(CH₄N₂S)(H₂O)]⁺", "spin": "singlet", "shape": "linear", "donors": {"S of CH₄N₂S": 1, "H₂O": 1}, "free_energy_above_it_with_no_outer_waters_kJ_per_mol": {"ωB97M-V": -6.0, "PBE0-D3(BJ)": -7.6, "r²SCAN-D4": 1.6, "LC-ωPBE-D3(BJ)": -10.5}}], "B3LYP-D4_harmonic_wavenumbers_cm⁻¹": "66i 10i 41 66 68 70 80 84 109 159 183 202 206 238 279 292 312 314 359 373 413 432 446 477 486 490 619 716 722 1063 1094 1389 1502 1565 1578 1580 1607 1625 3434 3548 3608 3680 3755 3757 3763 3832 3836 3839", "B3LYP-D4_atoms_Å": "Cu 0.000 0.000 0.000; N -3.046 -0.927 -3.157; C -2.325 -0.852 -2.029; N -2.629 -1.671 -1.020; S -1.046 0.303 -1.941; H -2.826 -0.328 -3.945; H -3.819 -1.583 -3.250; H -3.397 -2.334 -1.104; H -2.126 -1.617 -0.132; O 1.813 -1.302 0.188; O -1.119 -1.302 1.491; O 0.879 1.351 1.402; H 2.027 -1.518 1.110; H 1.698 -2.163 -0.243; H -1.543 -0.819 2.218; H -0.555 -1.965 1.918; H 1.066 0.943 2.263; H 0.329 2.124 1.608", "forms_compared_with_outer_waters": {"about": "Each is from its own search, and as DFT left it. Their free energies are by ωB97M-V and the learned potential's vibrations, and are unsure by about 10 kJ/mol. ", "forms": [{"form": "[Cu(CH₄N₂S)(H₂O)₃]⁺", "spin": "singlet", "shape": "tetrahedral", "donors": {"S of CH₄N₂S": 1, "H₂O": 3}, "free_energy_kJ_per_mol": 0}, {"form": "[Cu(CH₄N₂S)(H₂O)₂]⁺", "spin": "singlet", "shape": "T-shaped", "donors": {"S of CH₄N₂S": 1, "H₂O": 2}, "free_energy_kJ_per_mol": 10}]}, "its_clusters_with_outer_waters": [{"hydrogen_bonds_given_to_the_outer_waters": 6, "hydrogen_bonds_taken_from_them": 3, "ωB97M-V_charge_on_them_e": 0.23, "B3LYP-D4_bonds_to_the_centre_Å": {"S of CH₄N₂S": [2.234], "H₂O": [2.105, 2.215, 2.278]}, "ωB97M-V_chemical_potential_less_that_with_no_outer_waters_kJ_per_mol": 1.6}], "the_first_cluster's_B3LYP-D4_atoms_Å": "Cu 0.000 0.000 0.000; N -2.254 -0.965 -3.740; C -1.818 -0.858 -2.479; N -2.295 -1.691 -1.556; S -0.654 0.369 -2.104; H -1.895 -0.347 -4.460; H -2.952 -1.657 -4.003; H -2.991 -2.392 -1.804; H -2.012 -1.606 -0.574; O 1.556 -1.504 0.470; O -1.525 -1.204 1.189; O 0.683 1.291 1.516; H 1.247 -2.011 1.252; H 1.745 -2.141 -0.262; H -2.120 -0.545 1.616; H -0.982 -1.621 1.894; H 1.071 0.775 2.270; H -0.021 1.833 1.948; O 2.748 2.459 0.179; H 1.962 2.157 0.698; H 3.158 3.151 0.719; O 4.547 -1.302 -1.779; H 4.410 -0.818 -0.927; H 5.402 -1.748 -1.683; O -3.100 0.878 2.028; H -4.024 0.783 2.302; H -3.116 1.349 1.150; O 0.238 1.874 5.295; H 0.754 2.604 5.673; H -0.272 1.520 6.041; O -2.861 2.208 -0.325; H -2.256 1.659 -0.863; H -2.300 2.964 -0.027; O 2.318 -2.918 -1.717; H 3.170 -2.420 -1.797; H 2.577 -3.842 -1.583; O 3.863 -0.054 0.591; H 3.020 -0.573 0.619; H 3.569 0.868 0.396; O -1.203 2.622 2.990; H -1.945 1.989 2.849; H -0.790 2.399 3.854; O 1.589 -0.001 3.715; H 2.577 0.067 3.706; H 1.243 0.624 4.389; O -1.277 4.234 0.736; H -0.396 4.243 0.331; H -1.152 3.784 1.600; O 4.277 0.170 3.303; H 4.222 0.055 2.320; H 4.810 -0.577 3.617; O 0.399 -2.256 2.859; H 0.432 -3.014 3.462; H 0.836 -1.499 3.325"}], "notes_on_the_results": {"doubts": ["CH₄N₂S: In a cluster with outer waters: It has an imaginary wavenumber of 118i cm⁻¹, which was counted as real, so it may not be a minimum."]}, "run_times": ["a search by a learned potential (OrbMol-v2, with a cheap continuum), with single points by B3LYP-D4 in C-PCM water in PySCF, 3 runs (3 to 16 atoms): 18 to 95 s each on 8 vCPUs (AMD EPYC).", "relaxation of the likeliest forms by B3LYP-D4 in C-PCM water, in PySCF, 3 runs (3 to 13 atoms): 17 to 305 s each on 4 vCPUs (AMD EPYC).", "a search by a learned potential (OrbMol-v2, with a cheap continuum), with single points and forces by B3LYP-D4 in C-PCM water in PySCF, 2 runs (13 to 18 atoms): 83 to 370 s each on 8 vCPUs (AMD EPYC).", "vibrations by B3LYP-D4 in C-PCM water, in PySCF, 6 runs (3 to 13 atoms): 5 to 252 s each on 4 vCPUs (AMD EPYC).", "def2-TZVPD single points in PySCF, in four functionals in SMD water, and in ωB97M-V also in C-PCM and a vacuum, 9 runs (3 to 18 atoms): 11 to 497 s each on 4 vCPUs (AMD EPYC, Intel Xeon).", "a search of outer waters by a learned potential (OrbMol-v2, with a cheap continuum), 9 runs (44 to 54 atoms): 535 to 715 s each on 32 vCPUs (AMD EPYC, Intel Xeon).", "relaxation with outer waters by B3LYP-D4 in C-PCM water, in PySCF, 9 runs (44 to 54 atoms): 279 to 941 s each on 16 vCPUs (AMD EPYC, Intel Xeon).", "def2-TZVPD single points in PySCF, in three functionals in SMD water, 9 runs (44 to 54 atoms): 556 to 1,600 s each on 16 vCPUs (AMD EPYC, Intel Xeon).", "vibrations with outer waters by B3LYP-D4 in C-PCM water, in PySCF, 9 runs (44 to 54 atoms): 1,102 to 2,138 s each on 32 vCPUs (AMD EPYC, Intel Xeon).", "relaxation of the likeliest forms by B3LYP-D4 in C-PCM water, in PySCF (18 atoms): 351 s on 8 vCPUs (AMD EPYC).", "vibrations by B3LYP-D4 in C-PCM water, in PySCF, 2 runs (15 to 18 atoms): 191 to 263 s each on 16 vCPUs (AMD EPYC)."]}